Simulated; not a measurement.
{"formula": "ZnGa2O4", "space_group": "Fd-3m", "property": "the elastic constants, and the bulk, shear and Young's moduli, in a hybrid", "method": {"name": "small strains in a hybrid, starting from the crystal as relaxed in r²SCANh", "program": "dft", "run_in": "r²SCANh", "as_run": ["The DFT code strained the relaxed crystal in r²SCANh. Its stresses are corrected for a coarse k-mesh by runs of r²SCAN."], "in_general": "The crystal is strained slightly along each independent direction, in the hybrid that relaxed it and its own magnetic order. Each cell's atoms are relaxed on a coarse k-mesh, and r²SCAN's change of stress on a fine one corrects for that, except in a magnetic or correlated insulator, or where a strain nearly closes r²SCAN's gap. The moduli are Hill's means at 0 K. The DFT code relaxes the crystal and each strained cell's atoms, and gives the stresses. Our own scripts combine them and fit the constants."}, "notes": ["The DFT code strained the relaxed crystal in r²SCANh. Its stresses are corrected for a coarse k-mesh by runs of r²SCAN."], "structure": {"origin_choice": 2, "cell": {"a": 8.304}, "sites": [["Zn", "8a", 0.125, 0.125, 0.125], ["Ga", "16d", 0.5, 0.5, 0.5], ["O", "32e", 0.2617, 0.2617, 0.2617]], "relaxed_in": "r²SCANh", "starting_structure": "a calculated one from the Materials Project"}, "values": {"bulk_modulus_in_GPa": 205, "shear_modulus_in_GPa": 90, "Young's_modulus_in_GPa": 236}, "notes_on_the_results": {"notes": ["Elastic constants in GPa (atoms relaxed under strains of about 1%): C₁₁ = 281, C₁₂ = 166, C₄₄ = 123.", "A polycrystal, by Hill's mean: bulk modulus 205 GPa, shear modulus 90.4 GPa, Young's modulus 236 GPa, Poisson's ratio 0.31.", "Held at the hybrid's lattice and not its own, and with its atoms relaxed, r²SCAN gives a bulk modulus of 205 GPa and a shear modulus of 87.7 GPa."]}, "run_times": {"this_calculation": ["r²SCAN relaxation in a fixed cell for the elastic constants (14 atoms, 5×5×5 k-mesh, 3 steps): 12 s on 4 vCPUs (AMD EPYC).", "r²SCAN relaxation in a fixed cell for the elastic constants, 2 runs (14 atoms, 5×5×5 k-mesh, 5 steps): 23 to 27 s each on 16 vCPUs (AMD EPYC).", "r²SCANh relaxation in a fixed cell for the elastic constants, 2 runs (14 atoms, 3×3×3 k-mesh, 3 steps): 64 s to 2.1 min each on 16 vCPUs.", "r²SCAN single point for the elastic constants, 4 runs (14 atoms): from 6 s (3×3×3 k-mesh) to 12 s (5×5×5 k-mesh) on 4 vCPUs, summing to 33 s.", "Together these used 68 vCPU-minutes."]}}